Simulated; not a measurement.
{"formula": "Mg7In4", "space_group": "P-6m2", "property": "optical response and colour of a metal", "method": {"name": "r²SCAN", "program": "dft", "known_error": "In our tests on 21 metals, its reflectance near 633 nm missed the measured one by 4 percentage points in the median, but by 19 to 28 in copper, TiN and AuAl₂, and in an earlier test by 38 in VN."}, "notes": ["The spectrum is that of independent particles, without local fields or spin–orbit coupling. The free electrons' damping isn't calculated, but taken as 0.1 eV. The transitions between bands are smeared by 0.1 eV, and their lifetimes, which would smooth peaks and dips, are left out.", "A reflectance is a flat surface's at normal incidence, and the colour is that of its mirror reflection in daylight. They and ε are means over polarisations. The film is free-standing and has that mean ε, and the sunlight is AM1.5G. The sphere is far smaller than the wavelength, and a value for a range is a mean over photon energy.", "The lowest plasmon is taken as the first energy at which ε₁ rises through zero with an ε₂ under 2, or under 5 if that zero is sharp. The strongest peak of energy loss can lie far higher. Over 8 eV ε₁ often grazes zero, so the plasmon can be many eV wide, and another zero could have counted. Its energy hasn't been tested against measurement."], "structure": {"cell": {"a": 9.409, "c": 3.357}, "sites": [["Mg", "1a", 0, 0, 0], ["Mg", "3j", 0.5247, 0.4753, 0], ["Mg", "3k", 0.1846, 0.8154, 0.5], ["In", "1c", "1/3", "2/3", 0], ["In", "3k", 0.8317, 0.1683, 0.5]], "relaxed_in": "r²SCAN", "starting_structure": "a calculated one from the Alexandria database"}, "values": {"unscreened_plasma_energy_of_free_electrons_eV": 5.33, "least_unscreened_plasma_energy_over_polarisations_eV": 3.92, "polarisation_of_plasmon_and_onset": "along c", "lowest_plasmon_eV": 11.37, "interband_onset_eV": null, "reflectance_percent": {"450 nm": 80, "550 nm": 78, "633 nm": 77, "650 nm": 76}, "permittivity_at_633_nm": {"ε1": -27, "ε2": 47}, "interband_ε2": {"0.5 eV": 57, "0.75 eV": 37, "1 eV": 29, "1.25 eV": 27, "1.5 eV": 44, "2 eV": 42, "3 eV": 9.8, "5 eV": 1.5}, "plasmonic_quality_−ε1/ε2_at_633_nm": 0.57, "colour_CIELAB": {"L*": 91, "a*": 0, "b*": -1, "C*": 1}, "sunlight_absorbed_by_an_opaque_piece_percent": 27, "daylight_through_a_10_nm_film_percent": 10, "width_of_hyperbolic_range_eV": 0.0, "absorption_of_a_small_sphere_in_water_um2_per_um3": {"400 to 700 nm": 6.8, "700 to 1350 nm": 2.6}, "mean_interband_ε2_from_800_to_2500_nm": 35}, "ground_state": {"method": "r²SCAN", "program": "dft", "energy_above_hull_meV_per_atom": 11, "magnetic_order": "none"}, "notes_on_the_results": {"notes": ["The free electrons' plasma energy is 5.33 eV (3.9 across c and 7.4 along c). The plasmon is given for light polarised along c, where the crystal conducts best. With the transitions between bands, the lowest plasmon lies at 11.37 eV, where that polarisation's ε₁ rises through zero and ε₂, with the free electrons' part, is 0.09.", "Up to 8 eV, the mean ε₂ of the transitions between bands has a local peak of 61 at 1.7 eV. For light polarised along c, the ε₂ of the transitions between bands is already over 1 at 0.3 eV, the lowest energy that is looked at, so no onset is given. A clear window, in which it stays under 1 just above the plasmon, is looked for only where the plasmon lies under 5 eV.", "At 633 nm, depending on the polarisation, it reflects 76% across c and 79% along c, a contrast of 2 points by the unrounded values.", "The absorption of a small sphere of it in water has no strong, clear peak between 0.5 and 5 eV, but rises to 135 μm² per μm³ by 5 eV. The sphere's plasmon needs ε₁ near −3.5 and a small ε₂.", "From 0.88 eV to 1.74 eV, ε₁ is negative for one polarisation and positive for another. But to count as hyperbolic it has to be larger in size than ε₂ in both, and no such range is 0.05 eV wide. Within that stretch it comes nearest at 1.32 eV, where ε is 25 + 27i across c and −28 + 30i along c."]}, "run_times": {"this_property": ["r²SCAN single point with independent-particle optics (11 atoms, 325 k-points, 136 bands, k·p interpolation between the k-points): 2.0 min on 4 vCPUs (AMD EPYC)."]}}